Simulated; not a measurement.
{"formula": "Ca2Au5Ge3", "space_group": "Ibam", "property": "Mössbauer parameters", "of": {"nucleus": "197Au"}, "method": {"name": "r²SCAN", "program": "dft", "known_error": "Those of linear gold(I) were 11 to 38% too small, and those of square-planar gold(III) up to 1.9 mm/s off, most of all where the measured one is near zero."}, "notes": ["Spin–orbit coupling is left out, which can move the gradients at and beside Au. In our tests it moved some heavy elements' by next to nothing, and Bi's in Bi₂Se₃ by over half.", "The line was fitted to shifts from −1.47 to +2.45 mm/s, so one outside that range may be further off."], "caution": "Some of these results are doubtful; see the notes after them.", "structure": {"cell": {"a": 11.018, "b": 12.196, "c": 6.146}, "sites": [["Ca", "8j", 0.2366, 0.1316, 0], ["Au", "4a", 0, 0, 0.25], ["Au", "8g", 0, 0.2556, 0.25], ["Au", "8j", 0.1519, 0.3945, 0], ["Ge", "4b", 0.5, 0, 0.25], ["Ge", "8j", 0.1266, 0.8696, 0]], "relaxed_in": "r²SCAN", "starting_structure": "a calculated one from the Alexandria database"}, "values": {"sites": {"Au1": {"isomer_shift_mm_per_s": null, "quadrupole_splitting_mm_per_s": -0.29, "Vzz_1e21_V_per_m2": -2.56, "asymmetry": 0.68, "Vzz_axis": "along a"}, "Au2": {"isomer_shift_mm_per_s": null, "quadrupole_splitting_mm_per_s": 0.83, "Vzz_1e21_V_per_m2": 7.22, "asymmetry": 0.7, "Vzz_axis": "at 84° to its shortest bond (to Ge)"}, "Au3": {"isomer_shift_mm_per_s": null, "quadrupole_splitting_mm_per_s": -1.7, "Vzz_1e21_V_per_m2": -15.2, "asymmetry": 0.58, "Vzz_axis": "at 12° to its shortest bond (to Ge)"}}}, "ground_state": {"method": "r²SCAN", "program": "dft", "energy_above_hull_meV_per_atom": 42, "magnetic_order": "none"}, "notes_on_the_results": {"notes": ["The parameters are for atoms at rest. Velocities are for the γ ray of 77.3 keV. The splitting has the sign of eQVzz, for the ground level's tabulated quadrupole moment Q of +547 mb (Stone, IAEA, INDC(NDS)-0833, 2021). A site's number counts its element's sites in the structure's order.", "At Au1 the isomer shift comes out as +2.31 mm/s.", "At Au1, a coarser mesh of k-points changes the quadrupole splitting by 0.04 mm/s.", "At Au2 the isomer shift comes out as +1.88 mm/s.", "At Au3 the isomer shift comes out as +3.99 mm/s.", "By Löwdin's projections in the DFT code, Au1's d orbitals hold 9.62 electrons, and dxy + dx²−y² − (dxz + dyz)/2 − dz² is +0.02, with z along the axis of Vzz; Au2's d orbitals hold 9.67 electrons, and dxy + dx²−y² − (dxz + dyz)/2 − dz² is −0.05, with z along the axis of Vzz; Au3's d orbitals hold 9.61 electrons, and dxy + dx²−y² − (dxz + dyz)/2 − dz² is +0.09, with z along the axis of Vzz. These counts move charge from anions to cations, so they compare only between sites with like neighbours, and to about 0.03 electron. A positive imbalance makes Vzz more positive, but uneven p orbitals, which aren't counted, often outweigh it.", "The isomer shift is against a source in Pt, from the density at the nucleus by a straight line that is fitted to the measured shifts of 12 sites. It misses those by nearly a fifth of their range, so the shift isn't given as a value."]}, "run_times": {"this_property": ["r²SCAN single point with electric field gradients (20 atoms, 540 k-points): 6.8 min on 16 vCPUs (Intel Xeon).", "r²SCAN single point with electric field gradients on a coarser k-mesh as a check (20 atoms, 256 k-points): 1.8 min on 4 vCPUs (Intel Xeon).", "r²SCAN single point (20 atoms, 256 k-points): 44 s on 16 vCPUs (Intel Xeon).", "Together these used 2.1 vCPU-hours."]}}